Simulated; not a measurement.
{"compound": "Mn(C2H12B2N)2", "formula": "C4H24B4MnN2", "g_per_mol": 198.4, "ligands_with_charges_guessed_from_their_bond_lengths": {"C2H12B2N": "[BH3-][N+]([BH3-])(C)C, bound by 2 B and 4 H"}, "crystal": "The start is a measured structure (at 193 K, Do Young Kim and Gregory S. Girolami, 2010, doi:10.1021/ic1000667; COD 4315584). As it's used here, it's in I-42d and is made of molecules, with 4 C4H24B4MnN2 in a primitive cell.", "method": "Plane-wave PAW DFT in VASP 6.6.1, at 520 eV, without spin–orbit coupling. rev-vdW-DF2 relaxed the crystal, with its cell and in its starting symmetry unless a mode at Γ proved clearly unstable, and the free molecule. r²SCAN-D4, r²SCAN+rVV10 and, in all but the dearest crystals, PBE0-D4 are single points on those structures. The compound is taken to stay this crystal and to evaporate whole: melting, other crystal forms, the loss of a ligand and decomposition weren't calculated, so a value doesn't show that it can be sublimed. Each molecule is in a cube that keeps it over 9 Å from its images, with a dipole correction. The crystal's k-mesh is 2×2×2 for its energies, in a primitive cell of 11.2×11.2×12.3 Å, and repeats over at least 10.5 Å for its relaxation. PBE0's exact exchange is cut off at 7 Å in both phases. No larger or smaller molecule was tried in the vapour. Every method shares rev-vdW-DF2's harmonic vibrations. The crystal has no thermal expansion or disorder, which overstates the entropy of sublimation and the pressure. The gas is ideal, with one conformer and any mirror image. Above its melting point the real pressure is the liquid's, which is lower. The vibrations come from finite differences, of 0.015 Å in the gas and 0.015 Å in the crystal, in a cell of 140 atoms at one k-point, with Phonopy and no dipole–dipole correction. Imaginary modes count as real, and none as under 8 cm⁻¹. By our own approximation, each group that can turn has a weak further spring, so that its entropy tends to a free rotor's and doesn't grow without limit.", "known_errors": ["In a check against measurements, rev-vdW-DF2 met our marks for enthalpies and temperatures, but missed our mark for changes between like compounds. They're mostly halides, carbonyls, cyclopentadienyls and β-diketonates, with no amide or alkoxide. Some vibrations, single points and gases' shapes were redone after its first scores.", "On 69 measured crystals the enthalpy's mean error was 13% in rev-vdW-DF2, 13% in r²SCAN-D4, 19% in r²SCAN+rVV10 and 11% in PBE0-D4, with biases of +8%, +3%, +17% and +3%. Part of that is the measurements', as two of one compound differ by 13% on average, in the 39 that have several. In rev-vdW-DF2 the change between 92 like pairs was off by 14 kJ/mol (81% of its mean size), with the right sign in 40 of the 53 changes of 10 kJ/mol or more.", "On 29, the kelvins at which a measured pressure is reached were off by 8%, 12%, 8% and 12%, in that order of methods, and the pressures by a mean 1.0, 1.6, 1.0 and 1.7 powers of ten. For the 16 metal-organics, hypothetical packings included, log10 of the calculated pressure over the measured one averaged +1.2, +1.9, +0.1 and +2.4, and 9 M(acac)3's entropies of sublimation were 12 to 20% too high, which r²SCAN+rVV10's high enthalpies offset.", "Hypothetical packings were off by 24% in 25 enthalpies and 15% in 6 temperatures, in rev-vdW-DF2. The worst temperature, ZrBr4's, was off by -44%.", "A second DFT program, our DFT code, repeated 44 early crystals' static energies on the same structures. It differed by a mean 1.5% in r²SCAN+rVV10, but was always lower in rev-vdW-DF2: by 4 to 7% for compounds with carbon, and by up to 18% for halides.", "In small crystals, 680 eV (six tested) or finer grids (five) moved the static energies by 0.6% at most. Another 3 Å on the least vacuum and the mesh's least repeat (eleven) moved them by up to 0.3%, or 2% in SbI3. A larger cell for the vibrations moved six crystals' entropies by up to 1.6%, and their lowest optical modes by up to 7%, but in 39 whose first cell had forces of over 0.04 eV/Å it moved the entropy by up to 6%, and in 17 of those a low mode by 10 to 58%. ", "For a random 30 early molecules of over 35 atoms, a longer search of the gas's shapes, from another seed, gained at most 0.6 kJ/mol (0.3% of the static energy). "], "spin": {"net_unpaired_electrons": "5", "about": "The lowest that was found in r²SCAN, for the molecule in its starting shape. It's held in both phases, with the crystal's molecules parallel.", "others_in_kJ_per_mol_above_it": {"3": 176, "1": 208}}, "sublimation": [{"change": "Mn(C2H12B2N)2, crystal → Mn(C2H12B2N)2, gas", "static_energy_kJ_per_mol": {"rev-vdW-DF2": 99.6, "r²SCAN-D4": 87.6, "r²SCAN+rVV10": 97.6, "PBE0-D4": 87.4, "range": "12.2 kJ/mol, 13% of their mean size"}, "enthalpy_at_298_K_kJ_per_mol": {"rev-vdW-DF2": 95.6, "r²SCAN-D4": 83.6, "r²SCAN+rVV10": 93.5, "PBE0-D4": 83.3, "range": "12.3 kJ/mol, 14% of their mean size"}, "entropy_at_298_K_and_1_bar_J_per_mol_K": 198, "zero_point_change_kJ_per_mol": -2.2}], "vapour_pressure_over_the_crystal": {"°C": [25, 50, 100, 150], "log10_Pa": {"r²SCAN-D4": [0.7, 1.8, 3.6, 5.0], "r²SCAN+rVV10": [-1.1, 0.2, 2.2, 3.7], "PBE0-D4": [0.7, 3.7, 5.0]}, "K_at_which_it_is_133_Pa_(1_Torr)": {"rev-vdW-DF2": 379, "r²SCAN-D4": 331, "r²SCAN+rVV10": 370, "PBE0-D4": 330, "range": "49 K, 14% of their mean size"}}, "parts_of_the_first_static_energy_kJ_per_mol": {"parting_the_rigid_molecules_in_rev-vdW-DF2": 100.7, "their_relaxing_in_the_gas_in_rev-vdW-DF2": -1.1, "the_D4_term_of_r²SCAN-D4": 54.7, "the_D4_term_of_PBE0-D4": 88.1}, "in_rev-vdW-DF2": {"mean_bonds_Å": {"measured": {"Mn–B": 2.403}, "relaxed_crystal": {"Mn–B": 2.368}, "gas": {"Mn–B": 2.372}}, "crystal": {"density_g_per_cm3": 1.119, "short_contacts_between_molecules_Å": {"B···H": 2.86, "H···H": 2.43, "C···H": 3.08, "Mn···C": 4.4}, "lowest_optical_modes_at_Γ_cm-1": "39 39 40 40 42 43 43 48 48 49 49 50", "space_group": "I-42d", "hall_symbol": "I -4 2bw", "cell_Å_and_degrees": [11.222, 11.222, 18.703, 90.0, 90.0, 90.0], "fractional_sites": "Mn 0.7500 0.3258 0.8750; N 0.7500 0.0680 0.8750; N 0.7500 0.5860 0.8750; C 0.6776 0.9912 0.9233; C 0.6418 0.6628 0.8772; B 0.6636 0.1498 0.8292; B 0.7540 0.5036 0.9438; H 0.7371 0.9349 0.9558; H 0.6172 0.9355 0.8911; H 0.6244 0.0484 0.9588; H 0.6437 0.7188 0.9255; H 0.5623 0.6056 0.8792; H 0.6380 0.7192 0.8291; H 0.5912 0.0943 0.7947; H 0.7514 0.5588 0.9994; H 0.6087 0.2167 0.8719; H 0.7269 0.2114 0.7888; H 0.8469 0.4429 0.9408; H 0.6642 0.4369 0.9419"}, "gas": {"Mn(C2H12B2N)2": {"search": "The learned potential OrbMol-v2 relaxed 16 shaken starts, with any groups turned, and no other isomer tried. DFT relaxed the shape that it has in the crystal's start, and the potential's lowest. They ended within 0.3 kJ/mol.", "ligand_atoms_at_bonding_distance": "Mn has 4 B and 8 H", "dipole_D_in_r²SCAN": 0.02, "symmetry_within_0.3_Å": {"symmetry_number": 4, "is_chiral": true}, "lowest_modes_cm-1": "39 47 57 109 125 149 225 240 243 244 262 297", "structure_Å": "Mn 0.000 0.000 0.000; N 1.799 1.376 -1.833; N -1.799 -1.376 1.833; C 3.195 0.966 -2.141; C 1.469 2.599 -2.610; C -2.159 -2.817 1.770; C -2.506 -0.749 2.981; B 0.793 0.209 -2.226; B 1.663 1.669 -0.276; B -0.229 -1.217 2.024; B -2.227 -0.661 0.478; H 3.890 1.767 -1.848; H 3.291 0.760 -3.218; H 3.433 0.057 -1.576; H 1.544 2.387 -3.687; H 2.162 3.409 -2.337; H 0.443 2.906 -2.372; H -1.860 -3.314 2.705; H -1.628 -3.280 0.928; H -3.243 -2.923 1.616; H -3.593 -0.855 2.850; H -2.248 0.317 3.019; H -2.191 -1.231 3.919; H 0.872 -0.117 -3.388; H 2.357 2.586 0.099; H 0.192 -1.783 3.006; H -3.421 -0.686 0.283; H 1.071 -0.784 -1.511; H -0.356 0.607 -1.970; H 1.969 0.626 0.326; H 0.463 1.957 -0.051; H 0.016 0.000 2.092; H 0.325 -1.709 1.011; H -1.629 -1.233 -0.448; H -1.859 0.536 0.552"}}}, "run_times": ["r²SCAN single point on a molecule, to choose its spin, in VASP, 3 runs (35 atoms): 77 to 424 s each on 16 vCPUs (AMD EPYC, Intel Xeon).", "rev-vdW-DF2 relaxation of a crystal and its cell in VASP (140 atoms): 649 s on 16 vCPUs (AMD EPYC).", "rev-vdW-DF2 force constants of a crystal by finite differences in VASP, 2 runs (140 atoms): 3,295 to 5,174 s each on 16 vCPUs (AMD EPYC).", "phonons and free energies from the force constants, in Phonopy (140 atoms): 5 s on 4 vCPUs (AMD EPYC).", "single points on a crystal, up to r²SCAN+rVV10, in VASP (140 atoms): 1,899 s on 16 vCPUs (AMD EPYC).", "single points on a crystal, up to PBE0, in VASP (140 atoms): 16,690 s on 32 vCPUs (Intel Xeon).", "rev-vdW-DF2 single point on a molecule in its crystal's shape, in VASP (35 atoms): 1,492 s on 16 vCPUs (AMD EPYC).", "a search of a molecule's shapes, with the learned potential OrbMol-v2 (35 atoms): 52 s on 8 vCPUs (AMD EPYC).", "rev-vdW-DF2 relaxation of a molecule in VASP, 2 runs (35 atoms): 1,038 to 1,280 s each on 16 vCPUs (AMD EPYC).", "rev-vdW-DF2 force constants of a molecule by finite differences in VASP, 3 runs (35 atoms): 2,205 to 2,701 s each on 16 vCPUs (AMD EPYC, Intel Xeon).", "single points on a molecule, up to r²SCAN+rVV10, in VASP (35 atoms): 2,726 s on 16 vCPUs (AMD EPYC).", "single points on a molecule, up to PBE0, in VASP (35 atoms): 2,632 s on 16 vCPUs (AMD EPYC)."]}